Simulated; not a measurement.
{"formula": "TlMnH2Cl8", "space_group": "C2/m", "property": "magnetic ground state among collinear orders", "method": {"name": "r²SCAN+U+rVV10 (U = 1.7 eV on Mn)", "program": "dft", "known_error": "On oxides and halides with a U in our tests, it told rightly whether a magnet has a net moment or is an antiferromagnet in 158 of 184, missed measured ordered moments by 0.3 μB on average, and gave an order to 10 of 11 that really have none. Its competing phases and elements may have used any of our builds. Put on one zero, their energies agreed within 0.13 meV per atom in nine of ten, but about one magnetic run in fifty ended in another state."}, "notes": ["The moments are spins alone, and a site's is that within a sphere whose radius is about 0.4 of its atom's shortest bond.", "A label such as Cl1 counts that element's sites, in the structure's order.", "The values with spin–orbit coupling rest on a further run, with no atom moved and the spins started along c. All the others leave it out.", "In our tests on five chlorides and bromides, the gap in r²SCAN with a U was up to 1.5 eV too narrow."], "caution": "Some of these results are doubtful; see the notes after them.", "values": {"magnetic_order": "antiferromagnetic", "kind_of_order_is_decided_in_this_method": true, "net_moment_μB_per_formula_unit": 0.0, "site_moments_μB": {"Mn": [3.76, -3.76], "Cl1": [0.05, -0.05]}, "with_spin_orbit": {"sizes_of_spin_moments_μB": {"Mn": 3.76}}, "without_it_on_the_same_k_points": {"sizes_of_spin_moments_μB": {"Mn": 3.76}}, "list_of_orders": [{"order": "the ground state's order (spins opposed in half of the Mn–Mn pairs at 6.34 Å and all at 7.24 Å)", "energy_meV_per_magnetic_atom": -1.7}, {"order": "spins opposed in none of the Mn–Mn pairs at 6.34 Å and all at 7.24 Å", "energy_meV_per_magnetic_atom": -1.6}, {"order": "spins opposed in all of the Mn–Mn pairs at 6.34 Å and all at 7.24 Å", "energy_meV_per_magnetic_atom": -1.3}, {"order": "spins opposed in half of the Mn–Mn pairs at 6.34 Å and none at 7.24 Å", "energy_meV_per_magnetic_atom": -0.2}, {"order": "parallel spins", "energy_meV_per_magnetic_atom": 0}]}, "structure": {"cell": {"a": 10.295, "b": 7.391, "c": 7.235, "beta": 92.91}, "sites": [["Tl", "2a", 0, 0, 0], ["Mn", "2c", 0, 0, 0.5], ["H", "4i", 0.252, 0, 0.7937], ["Cl", "4i", 0.2204, 0, 0.5295], ["Cl", "4i", 0.266, 0, 0.982], ["Cl", "8j", 0.0078, 0.2364, 0.2575]], "relaxed_in": "r²SCAN+U+rVV10 (U = 1.7 eV on Mn)", "starting_structure": "a calculated one from the Alexandria database"}, "ground_state": {"method": "r²SCAN+U+rVV10", "program": "dft", "energy_above_hull_meV_per_atom": 36}, "notes_on_the_results": {"notes": ["By their coarse meshes of k-points, the list's energies can be several meV off.", "The crystal's relaxation moved far from the starting structure.", "Spins are opposed in half of the Mn–Mn pairs at 6.34 Å and in all at 7.24 Å. The spins form alternating (1 1 −1) layers, 4.7 Å apart. With its spins parallel, the net moment is 4.00 μB per formula unit, which counts the spin outside the spheres too.", "This is the lowest state found from ten collinear starts. The list's distances and energies, per Mn, are from rougher runs with fewer k-points, on the structure relaxed from parallel spins. With the full k-points, and relaxed only where that promised a gain, this state lies 1.7 meV per Mn below parallel spins. Relaxing this order promised next to no gain, so its structure is the one to which the parallel start relaxed. The list leaves out further states, from +0.1 up.", "The electrons with a U may settle in several states, and this is the lowest that a search found in this cell."]}}